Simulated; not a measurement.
{"formula": "La6ZnBi2", "space_group": "P-62m", "property": "electric field gradients and quadrupole couplings", "method": {"name": "r²SCAN+rVV10", "program": "dft", "known_error": "These runs use the DFT code's usual PAW data, as the ground state did."}, "notes": ["Spin–orbit coupling is left out, which can move the gradients at and beside Bi. In our tests it moved some heavy elements' by next to nothing, and Bi's in Bi₂Se₃ by over half.", "The gradients are those of the magnetic state, whose order, uneven filling of the orbitals or slight distortion can give a site a gradient or an asymmetry that the structure's symmetry forbids. Where it makes a site's atoms differ, the largest is given. An NQR line leaves out the hyperfine field of that order, which would split it.", "The remaining notes are on the crystal's structure and ground state.", "r²SCAN+rVV10 can give a metal moments that are too large, or that the real one lacks, and can choose the wrong order."], "caution": "Some of these results are doubtful; see the notes after them.", "values": {"sites": {"La1": {"Vzz_1e21_V_per_m2": 2.73, "asymmetry": 0.66, "isotope": "139La", "quadrupole_coupling_size_MHz": 13.6, "highest_NQR_line_MHz": 2.78}, "La2": {"Vzz_1e21_V_per_m2": -2.84, "asymmetry": 0.44, "isotope": "139La", "quadrupole_coupling_size_MHz": 14.1, "highest_NQR_line_MHz": 2.97}, "Zn": {"Vzz_1e21_V_per_m2": -1.85, "asymmetry": 0.0, "isotope": "67Zn", "quadrupole_coupling_size_MHz": 5.47, "highest_NQR_line_MHz": 1.64}, "Bi": {"Vzz_1e21_V_per_m2": 0.24, "asymmetry": 0.0, "Vzz_axis": "along c", "isotope": "209Bi", "quadrupole_coupling_size_MHz": 2.48, "highest_NQR_line_MHz": 0.414}}}, "structure": {"cell": {"a": 8.767, "c": 4.536}, "sites": [["La", "3f", 0.4152, 0, 0], ["La", "3g", 0.7603, 0, 0.5], ["Zn", "1a", 0, 0, 0], ["Bi", "2d", "1/3", "2/3", 0.5]], "relaxed_in": "r²SCAN+rVV10", "starting_structure": "a calculated one from the Alexandria database"}, "ground_state": {"method": "r²SCAN+rVV10", "program": "dft", "energy_above_hull_meV_per_atom": 18, "magnetic_order": "ferromagnetic"}, "notes_on_the_results": {"notes": ["The gradients are for atoms at rest. Vzz is the tensor's principal value of largest size. A coupling is the size of eQVzz/h, for the isotope's tabulated quadrupole moment Q (Stone, IAEA, INDC(NDS)-0833, 2021, and for Bi arXiv:2503.19488). A site's number counts its element's sites in the structure's order.", "By Löwdin's projections in the DFT code, Bi's p orbital along the axis of Vzz holds 1.27 electrons, and the two across it 1.25 each on average. These counts move charge from anions to cations, so they compare only between sites with like neighbours, and to about 0.03 electron. In our tests an imbalance of under 0.2 electron followed the gradient poorly.", "At La1, La2 and Zn, a coarser mesh of k-points may change the gradient by up to a quarter, or by 0.04 × 10²¹ V/m² where it is small."]}, "run_times": {"this_property": ["r²SCAN+rVV10 single point with electric field gradients (9 atoms, 1,800 k-points, spin-polarised): 5.2 min on 16 vCPUs (Intel Xeon).", "r²SCAN+rVV10 single point with electric field gradients on a coarser k-mesh as a check (9 atoms, 896 k-points, spin-polarised): 5.7 min on 4 vCPUs (Intel Xeon).", "r²SCAN+rVV10 single point, 2 runs (9 atoms, 396 k-points, spin-polarised): 59 s to 1.7 min each on 16 vCPUs (AMD EPYC).", "Together these used 2.5 vCPU-hours."]}}